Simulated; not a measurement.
{"formula": "PdO2", "space_group": "P6_3mc", "property": "lattice thermal conductivity", "of": {"temperature_K": 600}, "method": {"name": "the phonons' Boltzmann equation with three-phonon, four-phonon and isotope scattering, and wave-like tunnelling between branches, on forces from r²SCAN+rVV10", "program": "The DFT code, phono3py 4.13 and FourPhonon 1.3, with our own scripts for the force constants", "known_error": "In our test of r²SCAN+rVV10 near 300 K on 14 crystals of layers or chains, and none of molecules, it was typically a factor of 1.4 from the measured value, and mostly too high."}, "notes": ["The conductivity is a mean over directions, for the perfect lattice as it is at 0 K, whether or not that survives to this temperature.", "The force constants were fitted to the forces in 124 randomly displaced supercells, with Born charges found by perturbation theory with r²SCAN.", "Across weak bonds the value is the least sure: in three layered crystals, other random supercells moved it by 11 to 24%, and the ratio of the best direction to the worst by up to 37%.", "The strongest bonds set the cubic forces' share, which says little of a loosely held atom.", "The carriers' medians are weighted by the heat that each mode carries, and that of the free path needn't be the product of the other two. These medians follow whichever modes still carry the heat, so more scattering can raise them.", "The carriers' speed along a direction is only its part that way, and the figures that name no direction are of the mean.", "Branches are counted from the lowest at each wavevector.", "The phonons' mesh has 2,023 wavevectors, and a listed mode's share of the heat is that of all its equivalent wavevectors together. The modes nearest Γ also stand for the longer waves that the mesh misses, so their shares, and those of the lowest frequencies, depend on the mesh.", "The grains' walls are taken to scatter every phonon. The values by axis within one grain include tunnelling.", "An element's sites are numbered in the order in which the structure lists them.", "Wavevectors q are in the reciprocal axes of the conventional cell.", "The remaining notes are on the crystal's structure and ground state.", "In our tests on compounds of Rh, Ir, Pd, Pt or Au with oxygen or a halogen, the gap in r²SCAN+rVV10 was typically 30 to 50% narrower than HSE06's, which may itself be too wide."], "caution": "The crystal's structure or ground state is in some doubt; see the notes after the results.", "structure": {"cell": {"a": 3.049, "c": 8.374}, "sites": [["Pd", "2b", "1/3", "2/3", 0], ["O", "2a", 0, 0, 0.1157], ["O", "2b", "1/3", "2/3", 0.3844]], "relaxed_in": "r²SCAN+rVV10", "starting_structure": "a calculated one from the Alexandria database"}, "values": {"conductivity_W_per_m_K": 91, "conductivity_by_axis_W_per_m_K": {"a": 140, "b": 140, "c": 2.4}, "isotopically_pure_conductivity_W_per_m_K": 99, "conductivity_in_100_nm_grains_W_per_m_K": 49, "conductivity_by_axis_within_one_100_nm_grain_W_per_m_K": {"a": 72, "b": 72, "c": 1.6}, "frequency_below_which_heat_is_carried_in_100_nm_grains_cm-1": {"50%": 154, "90%": 288}, "percent_of_heat_by_the_lowest_three_branches_in_100_nm_grains": 46, "lattice_thermal_diffusivity_mm2_per_s": 27, "isochoric_heat_capacity_MJ_per_m3_K": 3.35, "heat_carriers": {"median_free_path_nm": 93, "median_speed_km_per_s": 4.5, "median_lifetime_ps": 14, "percent_of_heat_capacity_that_carries_half_the_heat": 6.4}, "heat_carriers_along_the_best_direction": {"median_speed_km_per_s": 3.7, "median_lifetime_ps": 14, "percent_of_heat_capacity_that_carries_half_the_heat": 4.1}, "heat_carriers_along_the_worst_direction": {"median_speed_km_per_s": 1.0, "median_lifetime_ps": 18, "percent_of_heat_capacity_that_carries_half_the_heat": 0.61}, "frequency_below_which_heat_is_carried_cm-1": {"50%": 139, "90%": 251}, "percent_of_heat_by_frequency_cm-1": {"0 to 50": 5, "50 to 100": 24, "100 to 150": 28, "150 to 200": 23, "200 to 250": 10, "250 to 300": 5, "over 300": 5}, "percent_of_heat_by_branch": {"1": 14, "2": 15, "3": 21, "4": 16, "5": 17, "6": 14, "7 to 18": 3}, "modes_that_carry_the_most_heat": [{"branch": 3, "at": "q = (1/17, 0, 0)", "equivalent_wavevectors": 6, "frequency_cm-1": 52, "speed_km_per_s": 7.0, "lifetime_ps": 100, "percent_of_heat": 1.9}, {"branch": 3, "at": "q = (1/17, 0, 1/7)", "equivalent_wavevectors": 12, "frequency_cm-1": 53, "speed_km_per_s": 6.8, "lifetime_ps": 39, "percent_of_heat": 1.2}, {"branch": 2, "at": "q = (1/17, 0, 0)", "equivalent_wavevectors": 6, "frequency_cm-1": 30, "speed_km_per_s": 4.1, "lifetime_ps": 160, "percent_of_heat": 1.1}, {"branch": 2, "at": "q = (1/17, 0, 1/7)", "equivalent_wavevectors": 12, "frequency_cm-1": 32, "speed_km_per_s": 3.9, "lifetime_ps": 76, "percent_of_heat": 0.9}, {"branch": 5, "at": "q = (1/17, 1/17, 1/7)", "equivalent_wavevectors": 12, "frequency_cm-1": 91, "speed_km_per_s": 6.8, "lifetime_ps": 30, "percent_of_heat": 0.8}, {"branch": 4, "at": "q = (1/17, 0, 2/7)", "equivalent_wavevectors": 12, "frequency_cm-1": 57, "speed_km_per_s": 6.2, "lifetime_ps": 33, "percent_of_heat": 0.7}, {"branch": 5, "at": "q = (2/17, 1/17, 1/7)", "equivalent_wavevectors": 24, "frequency_cm-1": 137, "speed_km_per_s": 6.8, "lifetime_ps": 12, "percent_of_heat": 0.7}, {"branch": 6, "at": "q = (2/17, 1/17, 3/7)", "equivalent_wavevectors": 24, "frequency_cm-1": 140, "speed_km_per_s": 6.4, "lifetime_ps": 15, "percent_of_heat": 0.7}], "heat_capacity_weighted_anharmonic_linewidth_percent_of_frequency": 0.51, "cubic_forces_at_classical_thermal_displacements_percent_of_harmonic": 17, "four_phonon_percent_of_heat_carrying_phonons_scattering": 11, "tunnelling_percent_of_conductivity": 0}, "ground_state": {"method": "r²SCAN+rVV10", "program": "dft", "energy_above_hull_meV_per_atom": 32, "magnetic_order": "none"}, "notes_on_the_results": {"notes": ["The conductivity would be 26% higher without four-phonon scattering, and 26% lower in the relaxation-time approximation. The rise without four-phonon scattering is more than those collisions' share suggests, partly since it rests on modes with little other scattering, which are sampled coarsely.", "Our own correction for the longest sound waves, which phono3py's mesh samples poorly, gives 3% of the conductivity.", "By the fitted force constants, the lowest optical mode at Γ is 45 cm⁻¹, moving the atoms mostly perpendicular to c, with 78% of its kinetic energy on Pd and 22% on O (11% on O1 and 11% on O2); and the lowest mode of the waves that double the cell, at A, is 33 cm⁻¹, moving the atoms mostly perpendicular to c, with 78% of its kinetic energy on Pd and 22% on O (11% on O1 and 11% on O2). Under 40 cm⁻¹ the fit can be off by tens of cm⁻¹, and can hide a weak instability. A mode can be low because its atoms are heavy, so these shares needn't show which atom is held most loosely.", "A separate calculation of its harmonic spectrum, by frozen waves, found no imaginary mode at its own wavevectors.", "The remaining notes are on the crystal's structure and ground state.", "The crystal lies 32 meV per atom above another structure of this formula, one built by analogy with a form of PtO₂, in space group Pnnm."]}, "run_times": {"this_property": ["Drawing of randomly displaced supercells: 1 s on 4 vCPUs (Intel Xeon).", "r²SCAN+rVV10 single point, 92 runs: from 9 s (24 atoms, 18 k-points) to 24 s (24 atoms, 24 k-points) on 4 vCPUs (Intel Xeon), summing to 24 min.", "r²SCAN+rVV10 single point, 36 runs: from 8 s (30 atoms, 24 k-points) to 22 s (30 atoms, 45 k-points) on 16 vCPUs (Intel Xeon), summing to 7.1 min.", "r²SCAN DFPT permittivity and Born charges with their ground state (6 atoms, 324 k-points, further k-points of its own for the field's response): 20 s on 4 vCPUs (Intel Xeon).", "phono3py and FourPhonon, phonon Boltzmann transport with three-phonon scattering and randomly sampled four-phonon processes, after a fit of force constants to given forces (6 atoms, 2,023 three-phonon q-points): 3.0 min on 16 vCPUs (Intel Xeon).", "Together these used 4.4 vCPU-hours."]}}